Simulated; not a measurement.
{"material": "Si₀.₂₅Ge₀.₇₅/Si₀.₇₁₈₇₅Ge₀.₂₅Sn₀.₀₃₁₂₅ on Si₀.₂₅Ge₀.₇₅(001)", "family": "junctions of silicon, germanium and tin", "design": {"substrate": "Si0.25Ge0.75", "face": "001", "first": "Si0.25Ge0.75", "second": "Si0.71875Ge0.25Sn0.03125"}, "junction": "Si₀.₂₅Ge₀.₇₅/Si₀.₇₁₈₇₅Ge₀.₂₅Sn₀.₀₃₁₂₅ on Si₀.₂₅Ge₀.₇₅(001)", "substrate": "Si0.25Ge0.75", "face": "001", "method": "VASP. Each layer is strained to the substrate's lattice and relaxed in r²SCAN+rVV10. Its band edges are HSE06's, plus the shift that spin–orbit coupling gives the valence edge in r²SCAN. A superlattice of the two, relaxed in r²SCAN, lines them up. An alloy's conduction edge is the centre of its lowest unfolded valley. Its valence edge comes from the centre of its cell's three top levels, split again by the standard three-band formula, with its parents' calculated splitting under this strain and the cell's own strength of spin–orbit coupling.", "check_against_measurements": {"summary": "Against 19 measured junctions on (001), the barrier for holes missed by 0.10 eV on average, which passed narrowly. Most were measured by only one laboratory each, 17 have pure silicon as one side, and only three differ in tin, by up to 10%. The four barriers for electrons all join silicon to alloys with at most 35% germanium, so those in germanium-rich or tin alloys are unchecked, as are junctions of germanium with its tin alloys, the (110) face and the gaps.", "properties": {"barrier for holes": {"bar": "met", "least_change_taken_as_resolved": "0.2 eV"}, "barrier for electrons": {"bar": "missed, with only four measured junctions against the six needed, though those were 0.05 eV off on average", "least_change_taken_as_resolved": "0.2 eV"}}}, "limits": "The atoms are at rest and the interfaces abrupt. Each layer is taken as coherent and uniform, whether or not it could be grown so. This method's gaps are mostly too small, by up to about 0.3 eV in cubic III–V compounds, 0.5 in cubic II–VI ones and 0.9 in ZnO, so it can close a narrow gap that is really open. Against the centre of the top levels in cells of 256 atoms, in r²SCAN without spin–orbit coupling, an alloy's valence edge was mostly within 0.04 eV, but up to 0.12 too low in alloys of very unlike anions, whose highest, partly localised level lay up to 0.18 above it. The small cell also mixes the valleys, so the conduction edge can lie 0.3 eV above the cell's lowest level, and is then uncertain by about 0.1.", "definition": "A barrier is the step in energy that a carrier meets in passing from the first layer into the second, as the mean of the superlattice's two interfaces. For electrons it is the second layer's conduction edge less the first's, and for holes the first layer's valence edge less the second's.", "barriers_eV": {"HSE06": {"electrons": -0.417, "holes": 0.199}, "HSE06 with spin–orbit coupling": {"electrons": -0.417, "holes": 0.26}}, "alignment_as_calculated": "of type II, with electrons in the second layer and holes in the first, whose edges lie 0.51 eV apart", "first_layer": {"material": "Si0.25Ge0.75", "cell": "one special quasirandom structure of 32 atoms", "unstrained_a_by_Vegards_law_A": 5.596, "mean_strain_in_plane_percent": 0.0, "strain_along_growth_axis_percent": -0.19, "mean_tensile_stress_in_plane_GPa": 0.2, "mean_bond_lengths_A": {"Ge–Ge": 2.441, "Si–Ge": 2.403, "Si–Si": 2.367}, "band_gap_eV": {"HSE06": 1.003, "HSE06 with spin–orbit coupling": 0.925}, "HSE06_valleys_above_conduction_edge_eV": {"Δ": [0.05, 0.04, 0.0], "X": [0.18, 0.15, 0.09], "L": [0.11, 0.12, 0.1, 0.13], "Γ": [0.69]}, "splitting_of_top_two_valence_bands_from_its_parents_under_this_strain_eV": 0.0, "small_cells_own_highest_level_above_the_valence_edge_eV": 0.003, "structure_before_relaxing": {"cell_A": [[7.914, 0.0, 0.0], [0.0, 7.914, 0.0], [0.0, 0.0, 11.192]], "symbols": ["Ge", "Ge", "Ge", "Ge", "Si", "Ge", "Ge", "Ge", "Ge", "Ge", "Ge", "Ge", "Si", "Si", "Ge", "Ge", "Ge", "Ge", "Ge", "Si", "Ge", "Ge", "Ge", "Ge", "Ge", "Ge", "Si", "Ge", "Si", "Ge", "Si", "Si"], "positions_A": [[0.0, 0.0, 0.7], [1.978, 0.0, 2.098], [1.978, 1.978, 3.498], [0.0, 1.978, 4.896], [0.0, 0.0, 6.296], [1.978, 0.0, 7.694], [1.978, 1.978, 9.094], [0.0, 1.978, 10.492], [0.0, 3.957, 0.7], [1.978, 3.957, 2.098], [1.978, 5.935, 3.498], [0.0, 5.935, 4.896], [0.0, 3.957, 6.296], [1.978, 3.957, 7.694], [1.978, 5.935, 9.094], [0.0, 5.935, 10.492], [3.957, 0.0, 0.7], [5.935, 0.0, 2.098], [5.935, 1.978, 3.498], [3.957, 1.978, 4.896], [3.957, 0.0, 6.296], [5.935, 0.0, 7.694], [5.935, 1.978, 9.094], [3.957, 1.978, 10.492], [3.957, 3.957, 0.7], [5.935, 3.957, 2.098], [5.935, 5.935, 3.498], [3.957, 5.935, 4.896], [3.957, 3.957, 6.296], [5.935, 3.957, 7.694], [5.935, 5.935, 9.094], [3.957, 5.935, 10.492]]}, "structure_after_relaxing": {"cell_A": [[7.914, 0.0, 0.0], [0.0, 7.914, 0.0], [0.0, 0.0, 11.171]], "symbols": ["Ge", "Ge", "Ge", "Ge", "Si", "Ge", "Ge", "Ge", "Ge", "Ge", "Ge", "Ge", "Si", "Si", "Ge", "Ge", "Ge", "Ge", "Ge", "Si", "Ge", "Ge", "Ge", "Ge", "Ge", "Ge", "Si", "Ge", "Si", "Ge", "Si", "Si"], "positions_A": [[-0.004, -0.005, 0.7], [1.989, -0.004, 2.1], [2.006, 1.983, 3.525], [-0.0, 1.983, 4.945], [-0.008, -0.012, 6.29], [1.959, -0.006, 7.651], [1.974, 2.008, 9.035], [-0.0, 1.987, 10.468], [-0.008, 3.963, 0.706], [1.984, 3.962, 2.094], [1.974, 5.932, 3.51], [-0.024, 5.93, 4.917], [0.017, 3.968, 6.311], [1.984, 3.962, 7.631], [2.005, 5.904, 9.051], [-0.023, 5.928, 10.438], [3.963, -0.035, 0.668], [5.927, -0.027, 2.13], [5.909, 1.987, 3.533], [3.957, 2.009, 4.921], [3.965, 0.02, 6.262], [5.955, -0.028, 7.68], [5.94, 1.983, 9.057], [3.958, 1.982, 10.46], [3.967, 3.992, 0.674], [5.931, 3.985, 2.125], [5.938, 5.928, 3.517], [3.979, 5.905, 4.894], [3.938, 3.94, 6.284], [5.928, 3.983, 7.657], [5.91, 5.93, 9.072], [3.979, 5.932, 10.431]]}}, "second_layer": {"material": "Si0.71875Ge0.25Sn0.03125", "cell": "one special quasirandom structure of 32 atoms", "unstrained_a_by_Vegards_law_A": 5.521, "mean_strain_in_plane_percent": 1.36, "strain_along_growth_axis_percent": -1.19, "mean_tensile_stress_in_plane_GPa": 2.4, "mean_bond_lengths_A": {"Ge–Ge": 2.456, "Ge–Sn": 2.571, "Si–Ge": 2.412, "Si–Si": 2.374, "Si–Sn": 2.54}, "band_gap_eV": {"HSE06": 0.785, "HSE06 with spin–orbit coupling": 0.768}, "HSE06_valleys_above_conduction_edge_eV": {"Δ": [0.26, 0.26, 0.0], "X": [0.34, 0.37, 0.13], "L": [0.74, 0.75, 0.73, 0.73], "Γ": [1.93]}, "splitting_of_top_two_valence_bands_from_its_parents_under_this_strain_eV": 0.145, "small_cells_own_highest_level_above_the_valence_edge_eV": -0.019, "structure_before_relaxing": {"cell_A": [[7.914, 0.0, 0.0], [0.0, 7.914, 0.0], [0.0, 0.0, 10.903]], "symbols": ["Si", "Si", "Ge", "Ge", "Si", "Ge", "Sn", "Si", "Si", "Si", "Si", "Si", "Si", "Si", "Si", "Si", "Si", "Si", "Ge", "Si", "Ge", "Si", "Si", "Si", "Ge", "Si", "Si", "Si", "Ge", "Ge", "Si", "Si"], "positions_A": [[0.0, 0.0, 0.681], [1.978, 0.0, 2.044], [1.978, 1.978, 3.407], [0.0, 1.978, 4.77], [0.0, 0.0, 6.133], [1.978, 0.0, 7.496], [1.978, 1.978, 8.859], [0.0, 1.978, 10.221], [0.0, 3.957, 0.681], [1.978, 3.957, 2.044], [1.978, 5.935, 3.407], [0.0, 5.935, 4.77], [0.0, 3.957, 6.133], [1.978, 3.957, 7.496], [1.978, 5.935, 8.859], [0.0, 5.935, 10.221], [3.957, 0.0, 0.681], [5.935, 0.0, 2.044], [5.935, 1.978, 3.407], [3.957, 1.978, 4.77], [3.957, 0.0, 6.133], [5.935, 0.0, 7.496], [5.935, 1.978, 8.859], [3.957, 1.978, 10.221], [3.957, 3.957, 0.681], [5.935, 3.957, 2.044], [5.935, 5.935, 3.407], [3.957, 5.935, 4.77], [3.957, 3.957, 6.133], [5.935, 3.957, 7.496], [5.935, 5.935, 8.859], [3.957, 5.935, 10.221]]}, "structure_after_relaxing": {"cell_A": [[7.914, 0.0, 0.0], [0.0, 7.914, 0.0], [0.0, 0.0, 10.91]], "symbols": ["Si", "Si", "Ge", "Ge", "Si", "Ge", "Sn", "Si", "Si", "Si", "Si", "Si", "Si", "Si", "Si", "Si", "Si", "Si", "Ge", "Si", "Ge", "Si", "Si", "Si", "Ge", "Si", "Si", "Si", "Ge", "Ge", "Si", "Si"], "positions_A": [[-0.015, -0.026, 0.707], [1.979, -0.029, 2.015], [1.994, 1.971, 3.376], [0.001, 1.976, 4.809], [-0.041, -0.048, 6.122], [1.952, -0.119, 7.431], [1.966, 1.999, 8.889], [-0.114, 1.976, 10.349], [-0.023, 3.98, 0.707], [1.955, 3.984, 2.036], [1.967, 5.943, 3.394], [-0.022, 5.941, 4.741], [0.005, 4.01, 6.121], [1.957, 4.08, 7.435], [1.972, 5.918, 8.889], [-0.003, 5.936, 10.239], [3.973, -0.03, 0.697], [5.936, -0.052, 2.042], [5.92, 1.977, 3.378], [3.956, 1.98, 4.76], [4.001, -0.023, 6.098], [5.962, -0.011, 7.529], [5.949, 1.949, 8.898], [4.07, 1.95, 10.312], [3.981, 3.984, 0.698], [5.96, 4.004, 2.063], [5.943, 5.934, 3.4], [3.973, 5.938, 4.694], [3.951, 3.985, 6.097], [5.959, 3.966, 7.535], [5.942, 5.963, 8.895], [3.96, 5.959, 10.206]]}}, "superlattice_before_relaxing": {"cell_A": [[7.914, 0.0, 0.0], [0.0, 7.914, 0.0], [0.0, 0.0, 33.122]], "symbols": ["Ge", "Ge", "Ge", "Ge", "Si", "Ge", "Ge", "Ge", "Ge", "Ge", "Ge", "Ge", "Si", "Si", "Ge", "Ge", "Ge", "Ge", "Ge", "Si", "Ge", "Ge", "Ge", "Ge", "Ge", "Ge", "Si", "Ge", "Si", "Ge", "Si", "Si", "Ge", "Ge", "Ge", "Ge", "Ge", "Ge", "Ge", "Ge", "Ge", "Ge", "Ge", "Si", "Ge", "Ge", "Si", "Ge", "Si", "Si", "Ge", "Ge", "Si", "Ge", "Sn", "Si", "Si", "Si", "Si", "Si", "Si", "Si", "Si", "Si", "Si", "Si", "Ge", "Si", "Ge", "Si", "Si", "Si", "Ge", "Si", "Si", "Si", "Ge", "Ge", "Si", "Si", "Si", "Si", "Ge", "Ge", "Si", "Si", "Si", "Si", "Si", "Si", "Ge", "Si", "Ge", "Si", "Si", "Si"], "positions_A": [[7.91, 7.909, 0.7], [1.989, 7.91, 2.1], [2.006, 1.983, 3.525], [7.913, 1.983, 4.945], [7.906, 7.902, 6.29], [1.959, 7.908, 7.651], [1.974, 2.008, 9.035], [7.914, 1.987, 10.468], [7.906, 3.963, 0.706], [1.984, 3.962, 2.094], [1.974, 5.932, 3.51], [7.89, 5.93, 4.917], [0.017, 3.968, 6.311], [1.984, 3.962, 7.631], [2.005, 5.904, 9.051], [7.891, 5.928, 10.438], [3.963, 7.879, 0.668], [5.927, 7.887, 2.13], [5.909, 1.987, 3.533], [3.957, 2.009, 4.921], [3.965, 0.02, 6.262], [5.955, 7.886, 7.68], [5.94, 1.983, 9.057], [3.958, 1.982, 10.46], [3.967, 3.992, 0.674], [5.931, 3.985, 2.125], [5.938, 5.928, 3.517], [3.979, 5.905, 4.894], [3.938, 3.94, 6.284], [5.928, 3.983, 7.657], [5.91, 5.93, 9.072], [3.979, 5.932, 10.431], [7.91, 7.909, 11.871], [1.989, 7.91, 13.271], [2.006, 1.983, 14.697], [7.913, 1.983, 16.116], [7.906, 3.963, 11.877], [1.984, 3.962, 13.265], [1.974, 5.932, 14.682], [7.89, 5.93, 16.088], [3.963, 7.879, 11.839], [5.927, 7.887, 13.302], [5.909, 1.987, 14.704], [3.957, 2.009, 16.092], [3.967, 3.992, 11.845], [5.931, 3.985, 13.297], [5.938, 5.928, 14.688], [3.979, 5.905, 16.066], [7.899, 7.888, 17.463], [1.979, 7.885, 18.772], [1.994, 1.971, 20.133], [0.001, 1.976, 21.566], [7.873, 7.866, 22.878], [1.952, 7.795, 24.188], [1.966, 1.999, 25.645], [7.8, 1.976, 27.106], [7.891, 3.98, 17.463], [1.955, 3.984, 18.793], [1.967, 5.943, 20.151], [7.892, 5.941, 21.498], [0.005, 4.01, 22.877], [1.957, 4.08, 24.192], [1.972, 5.918, 25.646], [7.911, 5.936, 26.996], [3.973, 7.884, 17.454], [5.936, 7.862, 18.799], [5.92, 1.977, 20.135], [3.956, 1.98, 21.517], [4.001, 7.891, 22.855], [5.962, 7.903, 24.286], [5.949, 1.949, 25.655], [4.07, 1.95, 27.069], [3.981, 3.984, 17.455], [5.96, 4.004, 18.82], [5.943, 5.934, 20.157], [3.973, 5.938, 21.451], [3.951, 3.985, 22.854], [5.959, 3.966, 24.292], [5.942, 5.963, 25.652], [3.96, 5.959, 26.963], [7.899, 7.888, 28.374], [1.979, 7.885, 29.682], [1.994, 1.971, 31.043], [0.001, 1.976, 32.476], [7.891, 3.98, 28.374], [1.955, 3.984, 29.703], [1.967, 5.943, 31.061], [7.892, 5.941, 32.408], [3.973, 7.884, 28.364], [5.936, 7.862, 29.709], [5.92, 1.977, 31.045], [3.956, 1.98, 32.427], [3.981, 3.984, 28.365], [5.96, 4.004, 29.73], [5.943, 5.934, 31.067], [3.973, 5.938, 32.361]]}, "superlattice_after_relaxing": {"cell_A": [[7.914, 0.0, 0.0], [0.0, 7.914, 0.0], [0.0, 0.0, 33.122]], "symbols": ["Ge", "Ge", "Ge", "Ge", "Si", "Ge", "Ge", "Ge", "Ge", "Ge", "Ge", "Ge", "Si", "Si", "Ge", "Ge", "Ge", "Ge", "Ge", "Si", "Ge", "Ge", "Ge", "Ge", "Ge", "Ge", "Si", "Ge", "Si", "Ge", "Si", "Si", "Ge", "Ge", "Ge", "Ge", "Ge", "Ge", "Ge", "Ge", "Ge", "Ge", "Ge", "Si", "Ge", "Ge", "Si", "Ge", "Si", "Si", "Ge", "Ge", "Si", "Ge", "Sn", "Si", "Si", "Si", "Si", "Si", "Si", "Si", "Si", "Si", "Si", "Si", "Ge", "Si", "Ge", "Si", "Si", "Si", "Ge", "Si", "Si", "Si", "Ge", "Ge", "Si", "Si", "Si", "Si", "Ge", "Ge", "Si", "Si", "Si", "Si", "Si", "Si", "Ge", "Si", "Ge", "Si", "Si", "Si"], "positions_A": [[7.913, 7.882, 0.704], [1.991, 7.917, 2.102], [2.0, 1.985, 3.527], [7.909, 1.984, 4.944], [7.904, 7.9, 6.284], [1.957, 7.908, 7.648], [1.973, 2.012, 9.032], [7.914, 1.994, 10.47], [7.914, 3.985, 0.672], [1.981, 3.954, 2.085], [1.98, 5.929, 3.499], [7.889, 5.929, 4.904], [0.015, 3.971, 6.306], [1.984, 3.962, 7.625], [2.006, 5.901, 9.049], [7.89, 5.922, 10.439], [3.959, 7.905, 0.659], [5.923, 7.883, 2.125], [5.913, 1.992, 3.517], [3.961, 2.012, 4.911], [3.966, 0.021, 6.256], [5.955, 7.886, 7.68], [5.941, 1.986, 9.056], [3.957, 1.985, 10.459], [3.957, 3.964, 0.652], [5.933, 3.989, 2.097], [5.932, 5.923, 3.506], [3.98, 5.902, 4.891], [3.939, 3.938, 6.28], [5.927, 3.985, 7.654], [5.909, 5.928, 9.072], [3.98, 5.929, 10.431], [7.911, 7.91, 11.861], [1.984, 7.909, 13.263], [2.011, 1.972, 14.699], [7.921, 1.977, 16.116], [7.904, 3.963, 11.895], [1.992, 3.964, 13.282], [1.974, 5.944, 14.691], [7.886, 5.939, 16.098], [3.962, 7.878, 11.836], [5.932, 7.888, 13.29], [5.905, 1.97, 14.717], [3.951, 1.95, 16.11], [3.969, 3.993, 11.851], [5.924, 3.983, 13.318], [5.939, 5.944, 14.691], [3.984, 5.967, 16.071], [7.912, 7.911, 17.481], [1.979, 7.885, 18.793], [1.991, 1.97, 20.155], [0.001, 1.977, 21.588], [7.868, 7.859, 22.882], [1.951, 7.79, 24.187], [1.965, 2.0, 25.646], [7.797, 1.975, 27.114], [7.916, 3.963, 17.479], [1.955, 3.988, 18.822], [1.971, 5.946, 20.169], [7.881, 5.942, 21.488], [0.002, 4.018, 22.881], [1.956, 4.085, 24.191], [1.97, 5.915, 25.647], [7.911, 5.934, 26.998], [3.958, 7.928, 17.465], [5.934, 7.904, 18.792], [5.922, 1.984, 20.162], [3.956, 1.981, 21.533], [4.007, 7.887, 22.86], [5.965, 7.901, 24.293], [5.952, 1.947, 25.659], [4.075, 1.949, 27.07], [3.955, 3.944, 17.462], [5.958, 3.971, 18.801], [5.941, 5.935, 20.115], [3.986, 5.938, 21.446], [3.955, 3.991, 22.858], [5.961, 3.966, 24.299], [5.944, 5.962, 25.655], [3.959, 5.957, 26.956], [7.898, 7.883, 28.377], [1.985, 7.882, 29.675], [2.004, 1.971, 31.031], [-0.007, 1.965, 32.427], [7.886, 3.983, 28.38], [1.959, 3.983, 29.691], [1.975, 5.938, 31.048], [7.925, 5.945, 32.407], [3.975, 7.876, 28.356], [5.93, 7.848, 29.707], [5.909, 1.967, 31.022], [3.963, 1.976, 32.423], [3.986, 3.988, 28.36], [5.956, 4.015, 29.743], [5.938, 5.941, 31.104], [3.945, 5.935, 32.392]]}, "run_times": ["r²SCAN+rVV10 relaxation of a strained layer in VASP, 2 runs (32 atoms): 965 to 1,491 s each on 16 vCPUs (AMD EPYC, Intel Xeon).", "r²SCAN and HSE06 levels of a strained layer in VASP, 2 runs (32 atoms): 1,257 to 3,359 s each on 16 vCPUs (AMD EPYC).", "r²SCAN levels of a strained layer, without and with spin–orbit coupling, in VASP, 2 runs (32 atoms): 611 to 682 s each on 16 vCPUs (AMD EPYC, Intel Xeon).", "r²SCAN relaxation of the superlattice in VASP (96 atoms): 718 s on 60 vCPUs (Intel Xeon)."]}